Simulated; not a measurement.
{"formula": "WMo2Se2S4", "space_group": "P3m1", "property": "band gap", "method": {"name": "HSE06, without phonons or spin–orbit coupling, but for the values that name the coupling", "program": "dft", "known_error": "In our tests on 150 semiconductors to which it gave 1 to 4 eV, HSE06 missed the measured gap by 0.3 eV on average, and was up to about 1 eV too narrow in ionic ones."}, "notes": ["The change that spin–orbit coupling makes to the gap is from HSE06 made self-consistent with it.", "In our tests on 16 gaps under 4 eV, HSE06 with the coupling was 0.2 eV narrower than measured on average, and it can be 1 eV narrower in an ionic crystal."], "values": {"band_gap_eV": 1.15, "gap_type": "indirect", "valence_top_at": "A", "conduction_bottom_at": "K", "least_direct_gap_eV": 1.21, "least_direct_gap_at": "H", "band_gap_with_spin_orbit_eV": 1.08, "gap_type_with_spin_orbit": "direct, or nearly so", "least_direct_gap_with_spin_orbit_eV": 1.08}, "structure": {"cell": {"a": 3.212, "c": 19.619}, "sites": [["W", "1a", 0, 0, 0], ["Mo", "1a", 0, 0, 0.3461], ["Mo", "1b", "1/3", "2/3", 0.6725], ["Se", "1a", 0, 0, 0.5864], ["Se", "1a", 0, 0, 0.7587], ["S", "1b", "1/3", "2/3", 0.0789], ["S", "1b", "1/3", "2/3", 0.2674], ["S", "1b", "1/3", "2/3", 0.4248], ["S", "1b", "1/3", "2/3", 0.921]], "relaxed_in": "r²SCAN+rVV10", "starting_structure": "a calculated one from the Alexandria database"}, "ground_state": {"method": "r²SCAN+rVV10", "program": "dft", "energy_above_hull_meV_per_atom": 20, "band_gap_eV": 0.81, "band_gap_with_spin_orbit_eV": 0.79, "magnetic_order": "none"}, "run_times": {"this_property": ["HSE06 single point with band energies, 2 runs (9 atoms): 20 s (25 k-points, bands at 3 k-points) and 56 s (144 k-points, bands at 4 k-points) on 16 vCPUs (AMD EPYC).", "HSE06 single point (9 atoms, 144 k-points): 42 s on 16 vCPUs (AMD EPYC).", "HSE06+SOC single point with band energies (9 atoms, 25 k-points, bands at 3 k-points): 2.3 min on 16 vCPUs (AMD EPYC).", "Together these used 68 vCPU-minutes."]}}